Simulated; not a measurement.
{"formula": "Y5Ga2Te", "space_group": "I4/mcm", "property": "plasma frequency and Fermi velocity", "method": {"name": "r²SCAN", "program": "The DFT code and BoltzTraP2 26.3.1", "known_error": "In our tests on 28 metals, its plasma frequencies missed the measured ones by 13% in the median and were mostly too high, most of all in the magnets Fe and FeSn, at 1.7 and 2.6 times the measured."}, "notes": ["BoltzTraP2 interpolated the bands from 330 irreducible k-points. The sums over the Fermi surface are at 300 K, without spin–orbit coupling. The plasma frequency is Drude's, unscreened. All electrons are taken to have one mean free path λ, which isn't calculated. Correlations that make electrons heavier are left out.", "These are the figures of the magnetic order that is given, and can change much with that order.", "The remaining notes are on the crystal's structure and ground state.", "r²SCAN can give a metal moments that are too large, or that the real one lacks, and can choose the wrong order."], "values": {"plasma_frequency_eV": 1.73, "rms_fermi_velocity_1e5_m_per_s": 2.2, "resistivity_times_mean_free_path_1e-16_ohm_m2": 40.5, "lowest_plasma_frequency_eV": 1.68, "highest_plasma_frequency_eV": 1.82, "resistivity_times_mean_free_path_along_best_axis_1e-16_ohm_m2": 38.7, "resistivity_times_mean_free_path_along_worst_axis_1e-16_ohm_m2": 41.6, "spin_polarisation_of_current_percent": 44}, "structure": {"cell": {"a": 7.747, "c": 14.178}, "sites": [["Y", "4c", 0, 0, 0], ["Y", "16l", 0.1644, 0.6644, 0.1424], ["Ga", "8h", 0.3718, 0.8718, 0], ["Te", "4a", 0, 0, 0.25]], "relaxed_in": "r²SCAN", "starting_structure": "a calculated one from the Alexandria database"}, "ground_state": {"method": "r²SCAN", "program": "dft", "energy_above_hull_meV_per_atom": 41, "magnetic_order": "ferromagnetic"}, "notes_on_the_results": {"notes": ["The plasma frequency is 1.68 eV in the ab plane and 1.82 along c, with a root mean square of 1.73.", "The resistivity times λ is 41.6 × 10⁻¹⁶ Ω m² in the ab plane and 38.7 along c, with a harmonic mean of 40.5.", "The mean plasma frequency is 1.47 eV for the majority spin and 0.91 eV for the minority spin, which add in squares. In these sums the two spins have 0.55 and 0.08 states per eV and atom, with root-mean-square velocities of 2.00 and 3.30 × 10⁵ m/s. With one relaxation time, the current's spin polarisation is 44%, in favour of the majority spin."]}, "run_times": {"this_property": ["r²SCAN single point with band energies, 7 runs (16 atoms, 256 k-points, spin-polarised): from 54 s (bands at 27 k-points) to 4.5 min (bands at 320 k-points) on 16 vCPUs, summing to 13 min.", "BoltzTraP2, band interpolation and Boltzmann transport, 4 runs (16 atoms): from 3 s (19 bands, 27 irreducible k-points) to 4 s (20 bands, 330 irreducible k-points) on 4 vCPUs (Intel Xeon), summing to 15 s.", "Together these used 3.5 vCPU-hours."]}}